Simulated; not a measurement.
{"formula": "YFeO3", "space_group": "Pnma", "property": "surface energy and band edges", "of": {"face": "(0 0 1)", "termination": "O, with 2 O at 1.03 Å and Y at 1.95 Å beneath it as cut"}, "method": {"name": "r²SCAN+U (U = 2.5 eV on Fe) on a slab, with HSE06 for the band edges that are marked so", "program": "dft", "known_error": "Magnets with a gap are untested, and on ten faces of other crystals ionisation energies were on average 0.8 eV too low in r²SCAN and 0.4 eV off in HSE06, and up to 1.7 and 1.1 too low. No slab in those tests had a U."}, "notes": ["The slab was started in the crystal's magnetic order, and no other was tried at the face.", "The band edges are the crystal's own, and leave out the face's states in the gap.", "The moments are sizes, for each element's outermost atoms, however deep those lie. Each is within a sphere whose radius is about 0.4 of its atom's shortest bond, so a change in that bond at the face changes the value by that alone.", "The cut isn't flat, but goes round some atoms.", "With a U, the d or f electrons at a face may have several states, and no other was sought.", "The slab is bare and stoichiometric. A learned potential (PET-OMat) chose its cut and starting positions, from which r²SCAN+U relaxed it, with its middle held. A reconstruction may have been missed.", "The remaining notes are on the crystal's structure and ground state.", "In our tests on oxides, the gap in r²SCAN with a U missed measured ones by 0.5 eV on average, and was about as often too wide as too narrow.", "r²SCAN+U can choose the wrong magnetic order, or give one to a crystal that really has none."], "caution": "Some of these results are doubtful; see the notes after them.", "structure": {"cell": {"a": 5.602, "b": 7.628, "c": 5.286}, "sites": [["Y", "4c", 0.0687, 0.25, 0.4811], ["Fe", "4a", 0, 0, 0], ["O", "4c", 0.459, 0.25, 0.6128], ["O", "8d", 0.1958, 0.558, 0.6929]], "relaxed_in": "r²SCAN+U (U = 2.5 eV on Fe)", "starting_structure": "a measured one from the Crystallography Open Database", "slab": {"atoms": 60, "thickness_A": 15.9, "surface_cell": {"a": 5.6, "b": 7.63, "gamma": 90.0}}}, "values": {"surface_energy_J_per_m2": 1.49, "ionisation_energy_eV": 5.48, "electron_affinity_eV": 2.79, "ionisation_energy_hse06_eV": 6.07, "electron_affinity_hse06_eV": 2.41, "gap_at_face_eV": 2.55, "empty_surface_states_below_conduction_bottom_eV": 0.14, "tensile_surface_stress_averaged_over_directions_N_per_m": 4.4, "outer_atoms_move_out_from_slab_middle_A": {"O": -1.37}, "moment_within_spheres_of_topmost_atoms_μB": {"Fe": 3.78}, "their_moment_within_spheres_in_the_crystal_μB": {"Fe": 3.94}}, "ground_state": {"method": "r²SCAN+U", "program": "dft", "energy_above_hull_meV_per_atom": 0, "magnetic_order": "antiferromagnetic"}, "notes_on_the_results": {"notes": ["Relaxing forms new Fe–O bonds of 2.01 Å in place of severed ones.", "It moves O atoms by up to 2.7 Å, so the values are of a face that has rearranged, and may no longer end as it was cut.", "The cut breaks 18.7 Fe–O (2.01 Å) and 14.0 Y–O (2.29 to 2.49 Å) bonds per nm², for the two new faces together.", "Another cut of this face gives 1.49 J/m²."]}, "run_times": {"this_property": ["The learned potential PET-OMat, first guess at the structure, which DFT may not use (20 atoms): 9 s on 4 vCPUs (Intel Xeon).", "The learned potential PET-OMat, screening and relaxations of candidate slabs, 4 runs: from 1.8 min (at most 96 atoms, 1 face) to 4.2 min (at most 200 atoms, 3 faces) on 16 vCPUs, summing to 13 min.", "r²SCAN+U relaxation in a fixed cell (80 atoms, 6 k-points, spin-polarised, cell with vacuum, 5 steps): 77 s on 16 vCPUs (AMD EPYC).", "r²SCAN+U single point, 4 runs (spin-polarised): from 25 s (20 atoms, 60 k-points) to 3.8 min (80 atoms, 6 k-points, cell with vacuum) on 4 vCPUs (Intel Xeon), summing to 5.4 min.", "r²SCAN+U relaxation in a fixed cell, 7 runs (spin-polarised, cell with vacuum): from 35 s (40 atoms, 9 k-points, 5 steps) to 1.8 min (120 atoms, 6 k-points, 6 steps) on 16 vCPUs (AMD EPYC), summing to 7.6 min.", "r²SCAN+U single point, 11 runs (spin-polarised, cell with vacuum): from 16 s (40 atoms, 6 k-points) to 84 s (120 atoms, 6 k-points) on 16 vCPUs (AMD EPYC), summing to 6.8 min.", "r²SCAN+U single point with band energies, 4 runs (spin-polarised, cell with vacuum): from 1.7 min (60 atoms, 12 k-points, bands at 22 k-points) to 3.5 min (120 atoms, 6 k-points, bands at 17 k-points) on 16 vCPUs (AMD EPYC), summing to 9.6 min.", "r²SCAN+U single point with band energies (20 atoms, 32 k-points, bands at 1 k-point, spin-polarised): 20 s on 4 vCPUs (AMD EPYC).", "HSE06 single point with band energies (20 atoms, 32 k-points, bands at 1 k-point, spin-polarised): 59 s on 16 vCPUs (Intel Xeon 6975P-C).", "HSE06 single point, 4 runs (spin-polarised, cell with vacuum): from 1.9 min (40 atoms, 6 k-points) to 5.3 min (80 atoms, 4 k-points) on 16 vCPUs (AMD EPYC), summing to 11 min.", "Together these used 14 vCPU-hours.", "These runs were for 4 cuts of its faces together."]}}